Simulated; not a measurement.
{"material": "amorphous SiO₂/largely crystalline HfO₂ with an oxide layer of 50% Ga and 50% Li", "family": "dipole layers between amorphous silica and largely crystalline hafnia", "design": {"dopant": "Li", "codopant": "Ga", "share": 50}, "added_cations_1e14_per_cm2": {"Ga": 3.63, "Li": 3.63}, "method": "Learned potentials made this structure. NEP89 quenched the two films, and PET-MAD relaxed them, and then, with every mass set to 25 u, melted the middle of the stack at 5000 K, held it at 3200 K for 4.5 ps, cooled it to 1400 K in 9 ps and then to 100 K, and relaxed it. r²SCAN at 500 eV (PAW, Γ point, dipole correction) then relaxed it for up to 12 steps, towards 0.12 eV/Å. Atoms tagged 0 stayed where the potentials put them, and those tagged 2 moved as one body. The undoped stacks' and crystalline oxides' values were calculated beforehand in the DFT code, with the same PAW files. A threshold shift is the vacuum step of a blank, which is the same stack with a layer of HfO₂, less this stack's.", "check_against_measurements": "This method missed its check: for six elements, differences between mean shifts were 0.32 V off, where 0.25 was allowed and predicting no change gives 0.44. That supports a large change's direction, and not its size. The other quantities are unchecked. No measured shift was compared for Ga. No measured shift was compared for Li.", "limits": "There is no silicon channel, gate metal or fixed charge, and the layer was put at the interface by hand. The potentials have no explicit long-range electrostatics. PET-MAD's energies favour large dipoles more than r²SCAN's do, so it probably exaggerates differences between layers. The slab's free faces can set its gap. The melt's height is fixed by an assumed volume for each oxide, which the added thickness mostly repeats.", "note": "This is one small glass. Its step scatters from glass to glass by 0.6 to 1.2 V, depending on the layer, so only the mean of many is a prediction. A state's shares are as the DFT code divides it among the atoms, and another division would give other shares.", "zero_of_the_shifts": "The blank only adds HfO₂ to HfO₂, which should shift nothing, yet its vacuum step lies 0.26 ± 0.05 V from that of the stack with no layer, for an unknown cause. So the zero of these shifts is unsure by about that much, and those from the blank were mostly more negative than the measured ones.", "threshold_shift_of_all_cells_V": {"mean": -0.603, "standard_error": 0.082, "cells": 127, "mean_from_the_stack_with_no_layer": -0.336}, "r2SCAN": {"vacuum_step_hafnia_less_silica_eV": -0.535, "slab_gap_eV": 4.178, "highest_filled_state_shares": {"O": 0.94, "Si": 0.03, "Hf": 0.02, "Ga": 0.01, "Li": 0.01}, "lowest_empty_state_shares": {"O": 0.5, "Si": 0.09, "Hf": 0.35, "Ga": 0.06, "Li": 0.01}, "threshold_shift_V": -1.073, "largest_force_left_eV_per_angstrom": 0.089, "dopants": {"Ga": {"effective_coordination_number": 4.13, "oxygen_bond_angstrom": 1.886, "share_of_its_oxygens_on_Si": 0.57, "share_of_its_oxygens_on_Hf": 0.5}, "Li": {"effective_coordination_number": 3.18, "oxygen_bond_angstrom": 1.979, "share_of_its_oxygens_on_Si": 0.75, "share_of_its_oxygens_on_Hf": 0.33}}, "Si_O_Si_bridges": 43, "oxygens_on_one_Si": 10, "O_O_bonds": 0}, "structure_from_the_learned_potentials": {"cell_angstrom": [10.5, 10.5, 28.0], "elements": "O O O Si O Si O Si O O O Si Si O Si O Si O O Si O O O Si Si O O O Si Si O Si O Si O Si O Si O Si O O Si O Si O O O O Si O O O O O O O O O O Si O Si O Si O O O O O Si O Hf Hf O Hf O O O O O O Hf O Hf Hf O Hf O Hf O O O O O Hf Hf Hf O O Hf O Hf O O O O Hf Hf O O O Hf O O O Hf O O Hf O O O Hf O O O O O O Hf O Hf O O O Hf O O Hf O O Hf O O Ga O Li O Li O Li Ga O O O Li O Ga Ga", "tags": "1110100110100011111010010000001110010101011001001011010100111100100011102221121221221211112211121112121211212121221211222122212121112122121212211111111111111111", "positions_angstrom": [[2.534, 5.864, 10.143], [4.028, 3.088, 12.837], [4.839, 0.346, 10.032], [3.048, 6.274, 8.623], [5.616, 6.475, 10.5], [3.704, 4.766, 6.157], [3.866, 1.414, 7.668], [3.713, 10.081, 10.934], [4.392, 8.766, 11.596], [5.513, 8.206, 5.543], [6.838, 7.709, 12.494], [8.765, 9.824, 6.476], [5.03, 0.634, 8.485], [2.208, 0.648, 5.719], [1.332, 0.313, 13.93], [6.038, 0.888, 12.571], [5.665, 7.396, 9.121], [4.449, 9.631, 16.76], [8.2, 1.667, 10.128], [8.962, 6.721, 6.667], [1.1, 5.324, 12.569], [8.94, 5.704, 7.946], [10.147, 10.12, 5.631], [2.216, 6.215, 11.739], [7.987, 1.631, 8.462], [7.657, 6.452, 5.696], [0.04, 3.918, 9.104], [5.44, 9.821, 7.593], [5.764, 9.775, 5.986], [8.961, 4.293, 8.743], [1.628, 1.91, 13.421], [6.336, 10.464, 13.885], [0.046, 9.326, 10.2], [3.611, 1.467, 6.068], [2.461, 5.691, 5.554], [8.148, 8.226, 13.316], [8.666, 0.412, 7.665], [8.33, 3.008, 11.156], [1.766, 6.825, 7.801], [1.048, 10.234, 9.311], [6.324, 6.992, 7.74], [8.132, 4.285, 10.134], [2.763, 2.209, 12.28], [6.371, 1.542, 8.535], [6.106, 6.777, 6.135], [9.393, 8.177, 12.251], [8.414, 3.063, 7.813], [5.112, 5.533, 5.732], [0.668, 10.076, 12.629], [1.471, 6.856, 6.192], [6.355, 8.645, 9.958], [2.524, 9.864, 9.877], [4.819, 0.511, 5.391], [10.232, 4.642, 15.127], [8.879, 8.308, 7.072], [2.012, 2.932, 10.998], [3.632, 4.993, 7.778], [3.628, 3.132, 5.745], [1.543, 7.73, 11.74], [9.961, 2.905, 11.469], [0.299, 8.777, 11.737], [7.871, 9.842, 13.693], [1.202, 9.896, 6.138], [1.726, 8.403, 5.658], [5.766, 7.88, 11.361], [1.096, 9.805, 7.742], [4.09, 7.516, 8.821], [7.354, 10.024, 5.659], [7.413, 3.138, 12.439], [0.648, 1.324, 9.484], [0.574, 2.788, 10.225], [10.402, 6.494, 5.925], [4.161, 9.386, 22.175], [9.418, 9.381, 22.187], [5.308, 0.633, 22.609], [3.159, 9.431, 18.466], [2.051, 4.068, 18.892], [0.381, 2.381, 20.791], [1.742, 0.653, 18.922], [5.633, 5.884, 20.79], [5.304, 4.135, 22.604], [4.514, 5.229, 17.643], [4.157, 5.882, 22.174], [8.164, 2.381, 20.604], [5.778, 0.735, 17.235], [1.499, 0.633, 21.073], [6.985, 4.127, 18.915], [0.572, 7.828, 17.011], [2.424, 4.672, 15.033], [8.192, 5.862, 18.522], [0.384, 9.382, 20.792], [8.159, 5.884, 20.604], [1.321, 5.885, 17.218], [9.805, 2.336, 16.898], [4.597, 2.529, 17.189], [1.494, 7.631, 21.069], [5.878, 4.076, 16.806], [3.049, 2.252, 18.464], [4.248, 7.684, 18.53], [2.868, 0.637, 22.548], [0.415, 0.633, 17.159], [0.061, 7.627, 22.602], [2.896, 5.98, 18.483], [5.303, 7.633, 22.606], [1.741, 7.733, 18.932], [9.494, 0.607, 18.687], [8.122, 0.633, 22.566], [5.652, 7.641, 17.088], [4.158, 2.382, 22.177], [4.315, 0.607, 18.748], [2.906, 5.879, 20.586], [0.813, 7.456, 15.09], [1.495, 4.131, 21.07], [2.912, 9.393, 20.587], [9.699, 9.422, 16.874], [5.639, 9.386, 20.796], [8.456, 2.427, 18.437], [6.978, 7.6, 18.957], [2.864, 4.134, 22.543], [9.416, 2.378, 22.187], [0.379, 5.88, 20.787], [9.451, 7.42, 18.265], [8.118, 7.633, 22.56], [6.749, 4.133, 21.086], [0.06, 4.13, 22.605], [7.007, 0.663, 18.895], [2.911, 2.38, 20.586], [7.122, 2.433, 16.964], [2.864, 7.635, 22.538], [6.12, 1.135, 15.019], [8.349, 9.331, 18.425], [6.907, 9.351, 17.011], [9.413, 5.879, 22.186], [0.235, 0.455, 15.083], [8.118, 4.132, 22.56], [8.168, 9.39, 20.604], [0.588, 3.96, 16.815], [0.065, 0.63, 22.607], [1.783, 9.452, 17.0], [6.753, 0.634, 21.09], [4.316, 7.262, 15.672], [5.638, 2.383, 20.796], [6.748, 7.634, 21.087], [9.56, 4.372, 18.233], [5.4, 9.219, 14.119], [3.867, 8.938, 15.049], [7.044, 5.897, 16.796], [9.271, 9.668, 15.085], [2.662, 10.062, 14.369], [0.273, 3.516, 13.306], [8.425, 7.473, 14.652], [6.652, 0.534, 10.862], [1.074, 5.803, 14.419], [3.275, 0.722, 11.953], [1.806, 2.273, 16.89], [3.574, 6.069, 12.653], [8.559, 5.784, 15.183], [5.511, 4.06, 14.704], [5.907, 2.575, 13.486], [3.86, 4.75, 13.939]]}, "structure_after_r2SCAN": {"cell_angstrom": [10.5, 10.5, 28.0], "elements": "O O O Si O Si O Si O O O Si Si O Si O Si O O Si O O O Si Si O O O Si Si O Si O Si O Si O Si O Si O O Si O Si O O O O Si O O O O O O O O O O Si O Si O Si O O O O O Si O Hf Hf O Hf O O O O O O Hf O Hf Hf O Hf O Hf O O O O O Hf Hf Hf O O Hf O Hf O O O O Hf Hf O O O Hf O O O Hf O O Hf O O O Hf O O O O O O Hf O Hf O O O Hf O O Hf O O Hf O O Ga O Li O Li O Li Ga O O O Li O Ga Ga", "tags": "1110100110100011111010010000001110010101011001001011010100111100100011102221121221221211112211121112121211212121221211222122212121112122121212211111111111111111", "positions_angstrom": [[2.531, 5.844, 10.109], [4.034, 3.134, 12.747], [4.842, 0.283, 10.003], [3.048, 6.274, 8.623], [5.603, 6.448, 10.49], [3.704, 4.766, 6.157], [3.866, 1.414, 7.668], [3.701, 10.067, 10.914], [4.363, 8.737, 11.571], [5.513, 8.206, 5.543], [6.824, 7.643, 12.498], [8.765, 9.824, 6.476], [5.03, 0.634, 8.485], [2.208, 0.648, 5.719], [1.311, 0.364, 13.758], [6.026, 0.948, 12.382], [5.665, 7.386, 9.126], [4.503, 9.727, 16.542], [8.218, 1.656, 10.115], [8.962, 6.721, 6.667], [1.07, 5.333, 12.457], [8.94, 5.704, 7.946], [10.147, 10.12, 5.631], [2.194, 6.235, 11.675], [7.987, 1.631, 8.462], [7.657, 6.452, 5.696], [0.04, 3.918, 9.104], [5.44, 9.821, 7.593], [5.764, 9.775, 5.986], [8.961, 4.293, 8.743], [1.613, 1.961, 13.282], [6.328, 10.536, 13.692], [-0.003, 9.303, 10.104], [3.611, 1.467, 6.068], [2.461, 5.691, 5.554], [8.148, 8.268, 13.226], [8.666, 0.412, 7.665], [8.358, 2.992, 11.145], [1.766, 6.825, 7.801], [1.036, 10.233, 9.298], [6.324, 6.992, 7.74], [8.14, 4.274, 10.133], [2.782, 2.252, 12.182], [6.371, 1.542, 8.535], [6.106, 6.777, 6.135], [9.365, 8.161, 12.141], [8.414, 3.063, 7.813], [5.112, 5.533, 5.732], [0.646, 10.112, 12.468], [1.471, 6.856, 6.192], [6.364, 8.616, 9.981], [2.498, 9.843, 9.878], [4.819, 0.511, 5.391], [10.21, 4.768, 14.966], [8.879, 8.308, 7.072], [2.053, 2.971, 10.892], [3.632, 4.993, 7.778], [3.628, 3.132, 5.745], [1.517, 7.74, 11.649], [9.988, 2.886, 11.44], [0.267, 8.775, 11.64], [7.854, 9.901, 13.479], [1.202, 9.896, 6.138], [1.726, 8.403, 5.658], [5.738, 7.842, 11.373], [1.096, 9.805, 7.742], [4.09, 7.516, 8.821], [7.354, 10.024, 5.659], [7.476, 3.148, 12.446], [0.652, 1.321, 9.46], [0.59, 2.787, 10.193], [10.402, 6.494, 5.925], [4.216, 9.511, 21.922], [9.472, 9.506, 21.934], [5.362, 0.758, 22.356], [3.207, 9.543, 18.229], [2.085, 4.181, 18.619], [0.436, 2.506, 20.537], [1.794, 0.768, 18.68], [5.688, 6.01, 20.537], [5.358, 4.26, 22.351], [4.565, 5.332, 17.444], [4.212, 6.007, 21.921], [8.218, 2.506, 20.351], [5.819, 0.852, 17.018], [1.553, 0.758, 20.819], [7.027, 4.245, 18.658], [0.616, 7.953, 16.777], [2.374, 4.68, 14.907], [8.258, 5.986, 18.278], [0.439, 9.507, 20.539], [8.214, 6.009, 20.35], [1.357, 6.018, 16.995], [9.888, 2.465, 16.682], [4.665, 2.648, 16.983], [1.548, 7.756, 20.815], [5.952, 4.191, 16.641], [3.098, 2.367, 18.218], [4.303, 7.799, 18.302], [2.922, 0.762, 22.295], [0.461, 0.748, 16.948], [0.115, 7.752, 22.349], [2.948, 6.11, 18.239], [5.358, 7.758, 22.352], [1.79, 7.867, 18.679], [9.538, 0.735, 18.462], [8.176, 0.758, 22.312], [5.707, 7.76, 16.854], [4.213, 2.507, 21.924], [4.361, 0.722, 18.514], [2.961, 6.004, 20.332], [0.906, 7.575, 14.859], [1.55, 4.256, 20.817], [2.967, 9.518, 20.334], [9.752, 9.535, 16.684], [5.693, 9.511, 20.542], [8.52, 2.555, 18.193], [7.018, 7.724, 18.697], [2.919, 4.259, 22.29], [9.47, 2.503, 21.934], [0.433, 6.005, 20.534], [9.502, 7.53, 18.04], [8.173, 7.758, 22.307], [6.804, 4.258, 20.833], [0.115, 4.255, 22.352], [7.056, 0.777, 18.656], [2.966, 2.505, 20.333], [7.193, 2.534, 16.717], [2.919, 7.76, 22.284], [6.124, 1.221, 14.816], [8.387, 9.453, 18.191], [6.965, 9.478, 16.759], [9.468, 6.004, 21.933], [0.201, 0.524, 14.888], [8.172, 4.257, 22.307], [8.222, 9.515, 20.351], [0.684, 4.069, 16.608], [0.12, 0.755, 22.354], [1.841, 9.564, 16.753], [6.808, 0.759, 20.836], [4.303, 7.33, 15.496], [5.692, 2.508, 20.543], [6.803, 7.759, 20.834], [9.608, 4.49, 18.019], [5.401, 9.296, 13.971], [3.846, 9.006, 14.876], [7.092, 6.014, 16.557], [9.21, 9.783, 14.94], [2.653, 10.13, 14.186], [0.252, 3.582, 13.22], [8.486, 7.632, 14.61], [6.706, 0.408, 10.755], [1.072, 5.887, 14.277], [3.29, 0.764, 11.871], [1.88, 2.353, 16.637], [3.542, 6.114, 12.601], [8.54, 5.876, 15.006], [5.524, 4.153, 14.558], [5.904, 2.629, 13.37], [3.857, 4.792, 13.868]]}, "run_times": ["melt and quench of 2 cells with the learned potential PET-MAD, 64 runs (160 atoms): 3,092 to 6,317 s each on 4 vCPUs (AMD EPYC, Intel Xeon).", "r²SCAN relaxation, 128 runs (160 atoms): 94 to 675 s each on 16 vCPUs (AMD EPYC, Intel Xeon).", "HSE06 single point, 4 runs (160 atoms): 408 to 799 s each on 16 vCPUs (AMD EPYC, Intel Xeon)."]}